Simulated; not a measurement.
{"material": "amorphous Hf₀.₆Si₀.₄O₁.₄₅N₀.₃₆ on InAlAs₂", "family": "amorphous insulators on silicon, germanium and other cubic channels", "design": {"channel": "InAlAs2", "host": "Hf", "guest": "Si", "share": 0.4, "nitrogen": 0.2}, "what": "one cell of amorphous Hf₀.₆Si₀.₄O₁.₄₅N₀.₃₆", "formula": "Hf23N14O55Si15", "method": "Quenched from the melt with the learned potential PET-MAD, which also gave the vibrations, and relaxed with its cell in r²SCAN (our DFT code). The gap with vibrations is from one snapshot, so its difference from the gap at rest is noisy. A gap is at Γ. It passes over one filled level for every 20 anions, and up to as many empty ones that are spread over fewer than ten atoms. The optical permittivity is from r²SCAN in VASP.", "check_against_measurements": {"summary": "This method failed its check, against internal photoemission from one group on 12 channels and photoemission from seven groups on silicon. Between channels, a change in the insulator's conduction edge over the channel's valence edge was 0.68 eV off (root mean square), where 0.5 was allowed and predicting no change gives 0.70. A change of insulator was 0.69 eV off for electrons, against 0.64, and 0.87 for holes, against 0.92. Without silica, both were about twice as far off as predicting no change. Against internal photoemission, the conduction edges of insulators other than silica lay 0.5 eV too low on silicon, on average, and 0.5 eV too high on germanium. Barriers for holes were 0.7 eV too high on average, and Al₂O₃'s and HfO₂'s on silicon 0.9 to 2.3 eV too high. Nine of the alloy channels weren't compared, SiGe among them. The channel's gap, which the barrier for electrons subtracts, is unchecked, as are the density, the permittivity and the bonds.", "properties": {}}, "caveats": ["By our own rule, a cell is partly crystallised if its cations' strongest Bragg peak is over half a perfect crystal's. Glassy ones have 0.15 to 0.4 of it, and some lie between.", "The hybrid's gaps of these glasses can miss those of real films by about 2 eV either way. Silica's is 9.9 eV against a measured 8.9 (Afanas'ev and Stesmans, 2000)."], "quench_ps": 13.8, "partly_crystallised": false, "density_g_cm3": 6.485, "optical_permittivity_zz": 3.777, "gap_ev": {"r2scan": 3.68, "hse06": 4.558, "dielectric_dependent_pbe0": 5.432, "dielectric_dependent_pbe0_with_vibrations": 5.022}, "cations": {"Hf": {"anions_around": 5.826, "median_bond_angstrom": 2.109}, "Si": {"anions_around": 4.067, "median_bond_angstrom": 1.666}}, "largest_force_left_ev_angstrom": 0.035, "structure_from_learned_potential": {"lattice_angstrom": [[11.279, 0.0, 0.0], [0.0, 11.279, 0.0], [0.0, 0.0, 11.279]], "sites_fractional": [["Si", 0.9086, 0.888, 0.8357], ["Si", 0.9185, 0.3689, 0.2668], ["Hf", 0.1257, 0.593, 0.3676], ["O", 0.4228, 0.9366, 0.9166], ["O", 0.4572, 0.3747, 0.6083], ["Si", 0.905, 0.3835, 0.7093], ["O", 0.7293, 0.1248, 0.3275], ["Hf", 0.2962, 0.4503, 0.57], ["N", 0.8723, 0.0808, 0.1354], ["O", 0.4806, 0.3327, 0.9377], ["O", 0.4245, 0.1254, 0.8055], ["Si", 0.4726, 0.0737, 0.9344], ["O", 0.9356, 0.9094, 0.9747], ["Si", 0.5426, 0.4603, 0.9101], ["N", 0.569, 0.2159, 0.206], ["O", 0.4442, 0.5594, 0.9654], ["O", 0.4215, 0.0058, 0.6204], ["O", 0.8719, 0.497, 0.6209], ["O", 0.2734, 0.2482, 0.5716], ["Hf", 0.3681, 0.8272, 0.2499], ["O", 0.9872, 0.1886, 0.8949], ["Hf", 0.1666, 0.4288, 0.8224], ["N", 0.6737, 0.4435, 0.9872], ["N", 0.7434, 0.8882, 0.1343], ["O", 0.2532, 0.1824, 0.3067], ["Si", 0.7422, 0.2023, 0.602], ["Hf", 0.1749, 0.6906, 0.7297], ["Hf", 0.5265, 0.5942, 0.6414], ["O", 0.6177, 0.1685, 0.6609], ["Hf", 0.4293, 0.1205, 0.2606], ["Hf", 0.31, 0.7442, 0.5022], ["O", 0.571, 0.488, 0.7742], ["O", 0.0482, 0.3422, 0.7111], ["N", 0.165, 0.4247, 0.4396], ["O", 0.5553, 0.7202, 0.7933], ["O", 0.4682, 0.7744, 0.6007], ["Hf", 0.9049, 0.0945, 0.3951], ["O", 0.0708, 0.0468, 0.331], ["O", 0.2843, 0.9848, 0.2187], ["Si", 0.9062, 0.8012, 0.3337], ["Hf", 0.6608, 0.7371, 0.1906], ["O", 0.0047, 0.3658, 0.1425], ["O", 0.1689, 0.0584, 0.7599], ["O", 0.9866, 0.7017, 0.4044], ["Hf", 0.2859, 0.5397, 0.1088], ["Hf", 0.0162, 0.1486, 0.7228], ["O", 0.8776, 0.4401, 0.8418], ["Hf", 0.4498, 0.2005, 0.6315], ["O", 0.804, 0.0782, 0.5499], ["N", 0.7756, 0.6378, 0.8766], ["Hf", 0.9877, 0.1943, 0.0621], ["O", 0.2833, 0.7839, 0.8427], ["O", 0.9233, 0.9911, 0.733], ["O", 0.38, 0.5194, 0.2552], ["O", 0.6325, 0.9173, 0.5393], ["Si", 0.174, 0.0745, 0.2393], ["Hf", 0.1498, 0.2496, 0.4448], ["O", 0.6454, 0.5798, 0.5091], ["O", 0.1327, 0.1176, 0.1106], ["O", 0.5187, 0.7316, 0.2947], ["N", 0.248, 0.7328, 0.3367], ["O", 0.5026, 0.1696, 0.4263], ["O", 0.3514, 0.7289, 0.0958], ["Si", 0.0399, 0.5053, 0.0833], ["O", 0.2561, 0.2885, 0.8824], ["Si", 0.627, 0.2352, 0.3685], ["Hf", 0.5151, 0.5492, 0.354], ["N", 0.2827, 0.5347, 0.7346], ["O", 0.3868, 0.1465, 0.0333], ["O", 0.5167, 0.9756, 0.2143], ["O", 0.4085, 0.8977, 0.4247], ["O", 0.7942, 0.337, 0.2044], ["Hf", 0.3055, 0.9581, 0.7586], ["O", 0.8863, 0.9123, 0.4294], ["Hf", 0.8181, 0.598, 0.4546], ["Hf", 0.6359, 0.3829, 0.157], ["O", 0.0021, 0.785, 0.7867], ["Hf", 0.7909, 0.9058, 0.6054], ["N", 0.8459, 0.2531, 0.6901], ["Hf", 0.4311, 0.7444, 0.9373], ["O", 0.1725, 0.6407, 0.5547], ["N", 0.7655, 0.85, 0.7934], ["N", 0.1186, 0.5658, 0.1929], ["O", 0.5886, 0.3833, 0.3448], ["Si", 0.6781, 0.7492, 0.8691], ["O", 0.7156, 0.2779, 0.4818], ["O", 0.0252, 0.1523, 0.5361], ["Si", 0.3525, 0.2833, 0.9868], ["O", 0.963, 0.8544, 0.2102], ["O", 0.8338, 0.7271, 0.5869], ["O", 0.6328, 0.5564, 0.2027], ["N", 0.1427, 0.5038, 0.978], ["Si", 0.8014, 0.5088, 0.9462], ["O", 0.9131, 0.4849, 0.3475], ["N", 0.4036, 0.5797, 0.5011], ["Hf", 0.8907, 0.6447, 0.7389], ["O", 0.2329, 0.8445, 0.6354], ["O", 0.3182, 0.3626, 0.0987], ["Hf", 0.6773, 0.058, 0.1501], ["O", 0.6053, 0.0783, 0.9843], ["O", 0.9724, 0.2575, 0.3379], ["N", 0.7801, 0.7202, 0.3248], ["Si", 0.8838, 0.9302, 0.1112], ["O", 0.9004, 0.5374, 0.0504], ["O", 0.0484, 0.5713, 0.7612], ["Si", 0.492, 0.9053, 0.5427], ["O", 0.6067, 0.7603, 0.9992]]}, "structure_after_r2scan": {"lattice_angstrom": [[11.207, 0.287, -0.019], [0.287, 11.408, 0.16], [-0.019, 0.16, 11.23]], "sites_fractional": [["Si", 0.9107, 0.8852, 0.8354], ["Si", 0.9178, 0.3642, 0.2586], ["Hf", 0.1536, 0.5971, 0.3641], ["O", 0.4179, 0.9364, 0.9286], ["O", 0.4611, 0.357, 0.6103], ["Si", 0.898, 0.3802, 0.7164], ["O", 0.7339, 0.1276, 0.3277], ["Hf", 0.3069, 0.449, 0.5818], ["N", 0.8723, 0.0721, 0.1303], ["O", 0.4737, 0.3367, 0.9203], ["O", 0.4195, 0.1203, 0.8079], ["Si", 0.4689, 0.0706, 0.9385], ["O", 0.9357, 0.8976, 0.9752], ["Si", 0.5367, 0.4619, 0.9022], ["N", 0.5693, 0.2189, 0.2033], ["O", 0.4426, 0.5626, 0.964], ["O", 0.4212, 0.0013, 0.6224], ["O", 0.8642, 0.4998, 0.6321], ["O", 0.2731, 0.2422, 0.5802], ["Hf", 0.3675, 0.836, 0.2463], ["O", 0.9814, 0.1771, 0.8971], ["Hf", 0.1516, 0.4269, 0.829], ["N", 0.6683, 0.4418, 0.9824], ["N", 0.7436, 0.8868, 0.138], ["O", 0.2459, 0.1821, 0.3128], ["Si", 0.7386, 0.1989, 0.604], ["Hf", 0.1776, 0.6841, 0.7327], ["Hf", 0.5472, 0.6122, 0.6323], ["O", 0.6223, 0.1481, 0.6653], ["Hf", 0.4261, 0.1253, 0.2528], ["Hf", 0.3143, 0.7545, 0.5058], ["O", 0.5624, 0.4973, 0.7658], ["O", 0.0424, 0.3353, 0.7131], ["N", 0.1723, 0.4308, 0.4497], ["O", 0.5554, 0.7314, 0.7914], ["O", 0.4825, 0.7812, 0.5863], ["Hf", 0.9139, 0.0928, 0.3959], ["O", 0.0726, 0.0326, 0.3287], ["O", 0.2845, 0.9961, 0.2078], ["Si", 0.9132, 0.796, 0.3362], ["Hf", 0.6661, 0.7362, 0.1928], ["O", 0.0122, 0.3738, 0.144], ["O", 0.1668, 0.0534, 0.7642], ["O", 0.9945, 0.6878, 0.4034], ["Hf", 0.2836, 0.5472, 0.1063], ["Hf", 0.0117, 0.1448, 0.7241], ["O", 0.885, 0.4198, 0.8584], ["Hf", 0.4513, 0.1897, 0.6342], ["O", 0.8127, 0.0803, 0.5495], ["N", 0.7702, 0.6249, 0.8609], ["Hf", 0.9669, 0.2017, 0.0612], ["O", 0.2901, 0.7764, 0.8423], ["O", 0.9193, 0.9915, 0.7353], ["O", 0.3547, 0.535, 0.2722], ["O", 0.6351, 0.9294, 0.5277], ["Si", 0.1697, 0.0816, 0.2405], ["Hf", 0.1528, 0.2577, 0.4535], ["O", 0.6515, 0.5776, 0.4918], ["O", 0.1201, 0.1392, 0.1175], ["O", 0.519, 0.7327, 0.294], ["N", 0.2512, 0.751, 0.341], ["O", 0.4986, 0.1663, 0.4218], ["O", 0.3511, 0.7303, 0.0991], ["Si", 0.0356, 0.513, 0.0869], ["O", 0.2439, 0.2887, 0.9006], ["Si", 0.6208, 0.2315, 0.3669], ["Hf", 0.51, 0.5509, 0.352], ["N", 0.2739, 0.5198, 0.7453], ["O", 0.3911, 0.1533, 0.0388], ["O", 0.5189, 0.9815, 0.2149], ["O", 0.4061, 0.9107, 0.4182], ["O", 0.8057, 0.322, 0.1786], ["Hf", 0.3062, 0.9533, 0.7613], ["O", 0.8922, 0.9078, 0.4298], ["Hf", 0.8259, 0.5937, 0.4522], ["Hf", 0.6384, 0.3821, 0.1559], ["O", 0.0075, 0.7836, 0.7851], ["Hf", 0.7925, 0.9103, 0.5992], ["N", 0.8374, 0.256, 0.6904], ["Hf", 0.4352, 0.7459, 0.9429], ["O", 0.1833, 0.6479, 0.5583], ["N", 0.7722, 0.8414, 0.7902], ["N", 0.1129, 0.5742, 0.1945], ["O", 0.5795, 0.3819, 0.3384], ["Si", 0.6808, 0.7469, 0.8654], ["O", 0.6997, 0.2741, 0.4843], ["O", 0.0293, 0.1527, 0.5357], ["Si", 0.355, 0.2908, 0.9893], ["O", 0.9683, 0.8466, 0.2112], ["O", 0.8279, 0.7309, 0.5793], ["O", 0.6306, 0.5546, 0.2041], ["N", 0.1407, 0.514, 0.9815], ["Si", 0.7988, 0.5028, 0.9443], ["O", 0.885, 0.4711, 0.3405], ["N", 0.4128, 0.5832, 0.5146], ["Hf", 0.89, 0.6548, 0.7326], ["O", 0.2364, 0.8458, 0.6398], ["O", 0.3371, 0.374, 0.1022], ["Hf", 0.6796, 0.0585, 0.1505], ["O", 0.6043, 0.0726, 0.9828], ["O", 0.9759, 0.2538, 0.3342], ["N", 0.7865, 0.7211, 0.3248], ["Si", 0.885, 0.9232, 0.1112], ["O", 0.8912, 0.5421, 0.0514], ["O", 0.0446, 0.5714, 0.7567], ["Si", 0.4946, 0.9145, 0.5324], ["O", 0.6171, 0.7544, 0.999]]}, "run_times": ["r²SCAN and HSE06 on the channel's crystal in our DFT code (8 atoms): 322 s on 16 vCPUs (Intel Xeon).", "melt, quench and vibrations of the glass with PET-MAD, 6 runs (107 atoms): 1,753 to 2,466 s each on 4 vCPUs (AMD EPYC).", "r²SCAN relaxation of the glass in our DFT code, 6 runs (107 atoms): 233 to 1,098 s each on 16 vCPUs (Intel Xeon).", "levels of the glass in our DFT code, once with HSE06 and twice with dielectric-dependent PBE0, 6 runs (107 atoms): 593 to 858 s each on 16 vCPUs (Intel Xeon).", "melt and quench of the insulator on the channel with PET-MAD, 10 runs (248 atoms): 673 to 1,299 s each on 16 vCPUs (AMD EPYC, Intel Xeon).", "r²SCAN relaxation of the stack in our DFT code, 10 runs (248 atoms): 356 to 1,072 s each on 16 vCPUs (AMD EPYC, Intel Xeon)."]}